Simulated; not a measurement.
{"formula": "Bi2(SO4)3", "space_group": "P2_1/c", "property": "relaxed structure and formation energy", "method": {"name": "r²SCAN", "program": "dft", "known_error": "On oxides and halides in our tests, it missed measured formation enthalpies by 0.07 eV per atom and volumes by 1% on average. Its competing phases and elements may have used any of our builds. Put on one zero, their energies agreed within 0.13 meV per atom in nine of ten, but about one magnetic run in fifty ended in another state."}, "notes": ["The values with spin–orbit coupling rest on a further run, with no atom moved. All the others leave it out. In our tests on four compounds of Pb, formation energies lay 0.12 eV per atom below measured enthalpies on average without the coupling, and 0.03 below with it.", "The hull is built from a list of measured and predicted phases of these elements, in the same method. Most of those were relaxed by a learned potential and then loosely by DFT, which in a few left the potential's cell as it was.", "Without spin–orbit coupling, which lowers free atoms of Tl, Pb, Bi and Po, the cohesive energy is too high.", "A label such as Bi1 counts that element's sites, in the structure's order.", "The formation energy is relative to rhombohedral Bi, orthorhombic S₈ and O₂ molecules.", "With spin–orbit coupling a gap in r²SCAN is usually too narrow, so it needn't be nearer the real one than the gap without."], "caution": "Some of these results are doubtful; see the notes after them.", "structure": {"cell": {"a": 8.811, "b": 9.437, "c": 14.479, "beta": 121.81}, "sites": [["Bi", "4e", 0.1481, 0.0274, 0.3824], ["Bi", "4e", 0.3449, 0.0406, 0.117], ["S", "4e", 0.0237, 0.6352, 0.6304], ["S", "4e", 0.2542, 0.1059, 0.6612], ["S", "4e", 0.4472, 0.7596, 0.9916], ["O", "4e", 0.0404, 0.7278, 0.1845], ["O", "4e", 0.127, 0.5251, 0.7158], ["O", "4e", 0.123, 0.0778, 0.6939], ["O", "4e", 0.0984, 0.6406, 0.5606], ["O", "4e", 0.1681, 0.0949, 0.9336], ["O", "4e", 0.161, 0.0997, 0.5411], ["O", "4e", 0.2633, 0.7052, 0.9425], ["O", "4e", 0.3282, 0.2517, 0.2004], ["O", "4e", 0.3971, -0.0018, 0.7087], ["O", "4e", 0.4249, 0.146, 0.4452], ["O", "4e", 0.4721, 0.6919, 0.4026], ["O", "4e", 0.4769, 0.6201, 0.5647]], "relaxed_in": "r²SCAN", "before_relaxation": {"source": "a calculated one from the Alexandria database", "space_group": "P2_1/c", "cell": {"a": 9.204, "b": 9.424, "c": 15.528, "beta": 124.57}, "sites": [["Bi", "4e", 0.1371, 0.0301, 0.3861], ["Bi", "4e", 0.3627, 0.0383, 0.1135], ["S", "4e", 0.0346, 0.62, 0.6444], ["S", "4e", 0.256, 0.1177, 0.6568], ["S", "4e", 0.4607, 0.7493, 0.9979], ["O", "4e", 0.0443, 0.736, 0.1869], ["O", "4e", 0.1127, 0.5136, 0.7311], ["O", "4e", 0.1289, 0.0906, 0.6856], ["O", "4e", 0.1368, 0.6159, 0.597], ["O", "4e", 0.1541, 0.0832, 0.935], ["O", "4e", 0.1638, 0.105, 0.5416], ["O", "4e", 0.2805, 0.6924, 0.9538], ["O", "4e", 0.325, 0.2353, 0.1915], ["O", "4e", 0.4036, 0.0136, 0.7101], ["O", "4e", 0.4064, 0.1376, 0.4386], ["O", "4e", 0.4729, 0.7054, 0.4098], ["O", "4e", 0.4939, 0.6275, 0.5666]]}}, "values": {"formation_energy_eV_per_atom": -1.449, "energy_above_hull_meV_per_atom": 20, "cohesive_energy_eV_per_atom": 4.24, "band_gap_eV": 4.71, "gap_is_direct": false, "least_direct_gap_eV": 4.8, "density_g_per_cm3": 4.58, "volume_Å3_per_atom": 15.04, "magnetic_order": "none", "formation_energy_with_spin_orbit_eV_per_atom": -1.381, "band_gap_with_spin_orbit_eV": 3.62, "least_direct_gap_with_spin_orbit_eV": 3.71, "dimensions_of_bonding": 3, "is_polar": false, "nearest_neighbours_Å": {"S–O": 1.47, "Bi–O": 2.27}, "neighbours": {"Bi1": "6 O at 2.27 to 2.39 Å [BiO₆ octahedron, angles 80 to 98°]", "Bi2": "7 O (6 at 2.27 to 2.54 and 1 at 3.00 Å) [1 more O at 3.49 Å]", "S1, S2 and S3": "4 O at 1.47 to 1.50 Å", "O1, O3, O4, O5, O6, O7, O8, O9, O10, O11 and O12": "1 S at 1.47 to 1.49 Å and 1 Bi at 2.27 to 2.54 Å (S–O–Bi 112 to 151°)", "O2": "1 S at 1.50 Å and 2 Bi at 2.37 and 3.00 Å"}, "lowest_mixture_of_other_formulas": [{"formula": "Bi2O(SO4)2", "space_group": "P-1", "share_of_atoms": 0.574, "formation_energy_eV_per_atom": -1.482}, {"formula": "Bi2S6O21", "space_group": "P-1", "share_of_atoms": 0.426, "formation_energy_eV_per_atom": -1.36, "structure_is_from": "the Materials Project"}], "energy_above_that_mixture_meV_per_atom": -19}, "measured": ["Measured on Bi2(SO4)3 (phase not stated): density 5.08 g/cm³.", "Measured on Bi2(SO4)3 (phase not stated): density 5.1 g/cm³ (293 K).", "Measured on Bi2(SO4)3 (phase not stated): formation enthalpy -2544.3 kJ/mol (298 K).", "Measured on Bi2(SO4)3 (phase not stated): formation enthalpy -607.1 kcal/mol (298 K)."], "notes_on_the_results": {"notes": ["DFT reaches this structure both by itself and after a learned potential has taken the relaxation's first steps. No distortion of lower symmetry was looked for, except any that an order of spins or orbitals brings, so the crystal may be unstable against one.", "The crystal's relaxation moved far from the starting structure.", "Through its 6 O, Bi1 shares corners with 1 Bi (Bi–O–Bi 136°) and 6 S. Through its 7 O, Bi2 shares an edge with 1 S, and corners with 1 Bi and 5 S. Through its 4 O, S1 shares an edge with 1 Bi, and corners with 3 Bi. Through their 4 O, S2 and S3 each share corners with 4 Bi.", "The crystal lies 20 meV per atom above another structure of this formula, one from the Materials Project in space group C2/c. That structure has a formation energy of −1.469 eV per atom and 14.3 Å³ per atom, and is listed with 34 atoms in its primitive cell. On its own mesh of k-points, that structure's gap is 5.0 eV in r²SCAN.", "No moments survive from a start with parallel spins.", "The band gap is indirect, from the zone-boundary point k = (0.5, 0, 0) to Γ. The least direct gap lies at Γ. Here k is in the reciprocal axes of the conventional cell.", "Its band edges weren't searched for again with spin–orbit coupling, so its gap with that may be too wide.", "Without spin–orbit coupling, a wide gap in r²SCAN of an oxide of Bi is typically within about 10% of the measured edge of absorption."]}, "run_times": {"relaxation_and_ground_state": ["The learned potential PET-MAD, first guess at the structure, which DFT may not use (68 atoms): 53 s on 4 vCPUs (AMD EPYC).", "r²SCAN single point, 4 runs (68 atoms): from 11 s (8 k-points) to 28 s (36 k-points) on 16 vCPUs (AMD EPYC), summing to 81 s.", "r²SCAN relaxation, 4 runs (68 atoms): from 16 s (8 k-points, 2 steps) to 44 s (12 k-points, 9 steps) on 16 vCPUs (AMD EPYC), summing to 2.2 min.", "r²SCAN single point with band energies, 3 runs (68 atoms, 12 k-points): from 19 s (bands at 10 k-points) to 64 s (bands at 50 k-points) on 16 vCPUs (AMD EPYC), summing to 1.8 min.", "r²SCAN+SOC single point with band energies (68 atoms, 8 k-points, bands at 13 k-points): 71 s on 16 vCPUs (AMD EPYC).", "Together these used 1.8 vCPU-hours."]}}